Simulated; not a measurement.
{"formula": "Sr2BiFeO6", "space_group": "P2_1/c", "property": "altermagnetism and spin splitting", "method": {"name": "r²SCAN+U (U = 2.5 eV on Fe)", "program": "dft", "known_error": "Its classing of a given order agreed with a second analysis for all 137 antiferromagnets in our tests, and r²SCAN overstated the largest splitting by 40% in the one metal that we set against photoemission (Yang et al., arXiv:2405.12575)."}, "notes": ["These values belong to the calculated collinear order, which may well not be the real one, and another order would have others.", "A mean splitting is over a k-mesh with points where symmetry allows no splitting, which in our tests made it typically 5% too low, and can hide most of a small one.", "The remaining notes are on the crystal's structure and ground state.", "In our tests on oxides, the gap in r²SCAN with a U missed measured ones by 0.5 eV on average, and was about as often too wide as too narrow.", "r²SCAN+U can choose the wrong magnetic order, or give one to a crystal that really has none."], "values": {"is_altermagnet": true, "largest_spin_moment_within_a_sphere_μB": 3.95, "wave_type": "d", "mean_splitting_in_the_top_1_eV_of_filled_states_eV": 0.012, "mean_splitting_in_the_bottom_1_eV_of_empty_states_eV": 0.012, "largest_splitting_in_those_filled_states_eV": 0.065, "is_clearly_below_other_sorts_of_order": null, "best_other_order_less_best_altermagnet_meV_per_magnetic_atom": 0.5}, "structure": {"cell": {"a": 5.726, "b": 5.735, "c": 9.886, "beta": 125.24}, "sites": [["Sr", "4e", 0.2567, 0.0287, 0.7507], ["Bi", "2a", 0, 0, 0], ["Fe", "2d", 0.5, 0, 0.5], ["O", "4e", 0.1898, 0.013, 0.2559], ["O", "4e", 0.2571, 0.7122, 0.0349], ["O", "4e", 0.3237, 0.2223, 0.0354]], "relaxed_in": "r²SCAN+U (U = 2.5 eV on Fe)", "starting_structure": "a calculated one from the Alexandria database"}, "ground_state": {"method": "r²SCAN+U", "program": "dft", "energy_above_hull_meV_per_atom": 0, "magnetic_order": "antiferromagnetic"}, "notes_on_the_results": {"notes": ["In the calculated order, spins are opposed in 2/3 of the Fe–Fe pairs at 5.72 Å and in none at 8.07 Å. The real crystal's pattern can be another.", "It is an altermagnet, of d-wave type. No translation or inversion takes one spin's atoms to the other's, but a twofold screw rotation does. So the two spins' bands are split, with a sign that changes across two surfaces through Γ. Of the orders that were searched, the best that isn't an altermagnet lies 0.5 meV per Fe higher. That compares the best order of each sort on the structure and k-points of the search's rougher runs, and so leaves out what each gains by relaxing. The two oppose about the same shares of the near pairs of spins, so a list of orders by those shares may show them as one. An order that alternates from cell to cell is no altermagnet. For each of the 7 distinct ways to double the cell, the one that is most like this order was also run, with no atom moved from this order's own relaxed structure. The lowest of those, which alternates across the (1 1 −1) planes, lies 1.6 meV per Fe higher. The energy that is given for the best other order counts the lowest of the doubled cells too.", "The splittings leave out spin–orbit coupling, and are between each band and the same band of the other spin at its k-point. The largest splitting found in the top 1 eV of the filled states is 0.065 eV, between −0.75 and −0.68 eV from the valence top, at a point near k = (0.1, 0.3, 0.03). Bands are paired in order of energy, which understates a splitting where they cross. Here k is in the reciprocal axes of the conventional cell."]}, "run_times": {"this_property": ["r²SCAN+U single point, 8 runs (spin-polarised): from 19 s (20 atoms, 96 k-points) to 39 s (40 atoms, 48 k-points) on 16 vCPUs (AMD EPYC), summing to 4.1 min."]}}